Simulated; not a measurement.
{"formula": "Ga2GeO5", "space_group": "Cmcm", "property": "point defect", "of": {"defect": "O vacancy", "site": ["O", "8f", 0, 0.3112, 0.589]}, "method": {"name": "r²SCAN supercell at one k-point, searched from several starting structures in PBEsol, corrected for its size, and set against HSE06's band edges", "program": "VASP 6.6.1, with our DFT code for the band edges and the permittivity, and pydefect 0.10.1 for the correction", "known_error": "Seven anion vacancies' levels were 0.6 eV from measured ones on average; formation energies were 0.5 eV off for Schottky and Frenkel pairs, nearly all in halides, and a like calculation of neutral oxygen vacancies was 0.8 eV off."}, "notes": ["Charges from +2 to 0 were calculated, in a supercell of 80 atoms whose images lie 9.6 Å apart. There, at one mean-value k-point, away from Γ, VASP relaxed nine defect structures with PBEsol, and then, with r²SCAN, the best at each charge that the defect held. A relaxation stops, often at its first step in the second functional, once it is predicted to gain under 4 meV more in the first or 8 meV in the second, and that gain is counted. One that runs out of steps may have up to 50 meV left. The size correction (after Kumagai and Oba) uses a static permittivity of 10 to 36 by axis. Of three sites it is on the one that is lowest at a charge of +2, by 0.21 and 0.36 eV in PBEsol. Its other charges were started only there, and on another site its levels may differ.", "The remaining notes are on the crystal's structure and ground state.", "The gap in r²SCAN is typically 20 to 30% too narrow, by our tests."], "caution": "Some of these results are doubtful; see the notes after them.", "structure": {"cell": {"a": 3.65, "b": 9.767, "c": 9.594}, "sites": [["Ga", "8f", 0, 0.133, 0.0678], ["Ge", "4c", 0, 0.8149, 0.25], ["O", "4c", 0, 0.2566, 0.25], ["O", "8f", 0, 0.0549, 0.6157], ["O", "8f", 0, 0.3112, 0.589]], "relaxed_in": "r²SCAN", "starting_structure": "a calculated one from the Alexandria database"}, "values": {"host_band_gap_eV": 4.55, "stable_charges": null, "transition_levels": [{"charges": "+2/+1", "above_valence_band_eV": null, "below_conduction_band_eV": null}], "formation_energy_with_fermi_level_at_valence_band_top_eV": {"+2": -4.97, "+1": null}, "formation_energy_with_fermi_level_in_mid_gap_eV": -0.42, "growth_for_these_energies": {"favours_the_defect": "most", "chemical_potentials_from_elements_at_0_K_eV": {"O": -2.73}, "in_equilibrium_with": ["the phases into which the crystal would decompose, in its place", "elemental Ge", "solid GeO₂ from the Materials Project"]}, "opposite_growth": {"chemical_potentials_from_elements_at_0_K_eV": {"O": -1.1}, "in_equilibrium_with": ["the phases into which the crystal would decompose, in its place", "O₂ gas at 1000 K and 1 bar"], "adds_to_formation_energy_eV": 1.63}}, "ground_state": {"method": "r²SCAN", "program": "our DFT code", "energy_above_hull_meV_per_atom": 56, "magnetic_order": "none"}, "notes_on_the_results": {"notes": ["Aligned by the mean electrostatic potential, HSE06's valence-band top lies 0.78 eV below r²SCAN's, and its conduction-band bottom 0.33 eV above r²SCAN's, whose gap is 3.44 eV with the supercell's settings. Unless it is said below, a deep level stays put while those edges move, so its depth changes by that edge's shift.", "The level (+2/+1) isn't settled: at a charge of +1, the search for a trapped electron found only one that has at most a quarter of its orbital on any one atom, and whose depth this method can't give. Such a carrier can still be a small polaron that one atom shares with its neighbours. By r²SCAN or r²SCAN+rVV10, with the self-interaction taken out, most that we examined had over two thirds of their orbital on seven atoms. Whatever that state's energy, the charges +2 and 0 cross 3.69 eV above the valence-band top and 0.86 eV below the conduction-band bottom.", "At a charge of +2, its 3 nearest Ga (at first 1.92 to 2.30 Å away) move about 0.2 Å outwards, and its nearest Ge (at first 1.98 Å away) moves about 0.15 Å outwards. At a charge of 0, its 3 nearest Ga (at first 1.92 to 2.30 Å away) move by up to 0.1 Å outwards and 0.3 Å inwards, and its nearest Ge (at first 1.98 Å away) moves about 0.1 Å outwards.", "These energies put the crystal 56 meV per atom above its competing phases of other formulas, so it is taken as level with them, which narrows the chemical potentials' range or fixes them.", "No run was made at a negative charge, since the search stops where PBEsol shows no level of the defect's own for more electrons, so such a state isn't ruled out.", "These further numbers aren't settled. A state at a charge of +1 isn't counted, since a carrier might trap itself more deeply. If it is counted, then by r²SCAN's own states, at +2, +1 and 0, the metastable (+2/+1) lies 0.59 eV below the conduction-band bottom. At a charge of +1 the search for a trapped electron found one that is bound by 0.83 eV, but only 22% of it lies on its leading atom. The distortion that traps the electron costs 1.47 eV, so that its light would peak at 2.24 eV.", "A separate search, for the crystal's neutral vacancies, which our DFT code relaxed from a learned potential's guesses, found this defect lower, with a formation energy at the valence-band top of 1.47 eV at a charge of 0, though perhaps on another site. So a stable charge or a level may be missing or wrong here. Whether a charge more negative than +1 is stable isn't known, since that turns on an energy that this method can't give.", "These numbers aren't settled, and are only for information. The charges that came out stable are +2 and 0. With the Fermi level at the valence-band top, the formation energy came out at −0.49 eV or less at a charge of +1 and 2.41 eV at 0. A bound isn't a run's energy, but that of the next charge with a weakly bound carrier added. Counted from the valence-band top, the runs put the level (+2/0) at 3.69 eV.", "O₂ is taken as no richer than at 1000 K and 1 bar, and all else is at 0 K. With the Fermi level less than 2.48 eV above the valence-band top its energy is below zero, so it would form until it had pushed the Fermi level back. No growth is in equilibrium with so unstable a crystal. Its own atoms' chemical potentials are on average 0.06 eV higher than those that are used, and one element's may be many times that, which would shift the formation energies, but not the levels.", "HSE06 often makes so wide a gap too narrow, by a few tenths of an eV or, in the widest, by over 2 eV, so levels may lie further from one edge or both than is given, and one just inside the true gap may be missed. The edges' error also passes into the formation energies of charged states, and of those with a shallow or localised carrier."]}, "run_times": {"this_property": ["Our DFT code, r²SCAN single point (16 atoms, 81 k-points): 7 s on 4 vCPUs (AMD EPYC).", "Our DFT code, HSE06 single point with band energies (16 atoms, 30 k-points, bands at 3 k-points): 43 s on 16 vCPUs (AMD EPYC).", "Our DFT code, r²SCAN single point with band energies (16 atoms, 108 k-points, bands at 4 k-points): 9 s on 4 vCPUs (AMD EPYC).", "Our DFT code, r²SCAN DFPT Γ-point phonons, permittivity and Born charges with their ground state (16 atoms, 81 k-points, further k-points of its own for the field's response): 37 s on 16 vCPUs (AMD EPYC).", "pydefect, finite-size charge corrections, 15 runs: 2 to 8 s each on 4 vCPUs (AMD EPYC), summing to 53 s.", "Its runs, timed or not, include those on the perfect crystal, and any on an element, but not those behind its hull of competing phases."]}}